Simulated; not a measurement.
{"material": "amorphous SiO₂/largely crystalline HfO₂ with an oxide layer of 75% Gd and 25% Lu", "family": "dipole layers between amorphous silica and largely crystalline hafnia", "design": {"dopant": "Gd", "codopant": "Lu", "share": 25}, "added_cations_1e14_per_cm2": {"Gd": 5.44, "Lu": 1.81}, "method": "Learned potentials made this structure. NEP89 quenched the two films, and PET-MAD relaxed them, and then, with every mass set to 25 u, melted the middle of the stack at 5000 K, held it at 3200 K for 4.5 ps, cooled it to 1400 K in 9 ps and then to 100 K, and relaxed it. r²SCAN in VASP at 420 eV (PAW, Γ point, dipole correction) then relaxed it for up to 12 steps, towards 0.12 eV/Å. Atoms tagged 0 stayed where the potentials put them, and those tagged 2 moved as one body. A threshold shift is the vacuum step of a blank, which is the same stack with a layer of HfO₂, less this stack's. The learned potential is poor for open 4f shells, so it melted Y in place of Gd, and only the DFT relaxation tells the two apart. There Gd is trivalent, with its 4f electrons held in the core, so their levels are left out of the gap. Our DFT code has no PAW file of Eu, Gd or Yb with 4f in the core, so VASP calculated these cells. The undoped ones are our DFT code's.", "check_against_measurements": "This method missed its check: for six elements, differences between mean shifts were 0.32 V off, where 0.25 was allowed and predicting no change gives 0.44. That supports a large change's direction, and not its size. The other quantities are unchecked. Measured with Gd alone, in other stacks: about −0.35 V from a cap of unknown dose, though +0.11 V without the gate's silicon overlayer (Caraveo-Frescas et al., Applied Physics Letters, 2012). No measured shift was compared for Lu.", "limits": "There is no silicon channel, gate metal or fixed charge, and the layer was put at the interface by hand. The potentials have no explicit long-range electrostatics. PET-MAD's energies favour large dipoles more than r²SCAN's do, so it probably exaggerates differences between layers. The slab's free faces can set its gap. The melt's height is fixed by an assumed volume for each oxide, which the added thickness mostly repeats.", "note": "This is one small glass. Its step scatters from glass to glass by 0.6 to 1.2 V, depending on the layer, so only the mean of many is a prediction. A state's shares are of its weight inside VASP's PAW spheres, and another division would give other shares.", "zero_of_the_shifts": "The blank only adds HfO₂ to HfO₂, which should shift nothing, yet its vacuum step lies 0.26 ± 0.05 V from that of the stack with no layer, for an unknown cause. So the zero of these shifts is unsure by about that much, and those from the blank were mostly more negative than the measured ones.", "threshold_shift_of_all_cells_V": {"mean": -0.464, "standard_error": 0.085, "cells": 128, "mean_from_the_stack_with_no_layer": -0.2}, "r2SCAN": {"vacuum_step_hafnia_less_silica_eV": -2.04, "slab_gap_eV": 3.671, "highest_filled_state_shares": {"O": 0.91, "Si": 0.0, "Hf": 0.07, "Gd": 0.02, "Lu": 0.0}, "lowest_empty_state_shares": {"O": 0.17, "Si": 0.0, "Hf": 0.74, "Gd": 0.08, "Lu": 0.0}, "threshold_shift_V": 0.938, "largest_force_left_eV_per_angstrom": 0.244, "dopants": {"Gd": {"effective_coordination_number": 4.84, "oxygen_bond_angstrom": 2.297, "share_of_its_oxygens_on_Si": 0.26, "share_of_its_oxygens_on_Hf": 0.89}, "Lu": {"effective_coordination_number": 4.64, "oxygen_bond_angstrom": 2.137, "share_of_its_oxygens_on_Si": 0.67, "share_of_its_oxygens_on_Hf": 0.44}}, "Si_O_Si_bridges": 42, "oxygens_on_one_Si": 12, "O_O_bonds": 0}, "structure_from_the_learned_potentials": {"cell_angstrom": [10.5, 10.5, 29.0], "elements": "O Si O Si O O Si Si O Si O Si O O O O Si O O O O Si Si O O O Si O O O O O Si O O O O Si O O O O Si O O Si Si Si O O O Si O O Si O O O O O O Si Si O O O O O Si Si Si Si O O O O O Hf O Hf O Hf O O O O Hf O O O Hf O O O Hf Hf O O O O O Hf O O O Hf O O O O O Hf Hf Hf Hf Hf Hf O O Hf O O O O Hf Hf O Hf O O Hf O Hf O O O O Hf Hf Hf O O O O Gd O O O Lu O O O Gd Gd Gd O O Lu O O O O Gd Gd", "tags": "11000111100000111010100001100110101010001001010000001100100111111111110012121112111122121221121111122122122212211212212221221212222211112212121111111111111111111111", "positions_angstrom": [[2.469, 10.341, 12.906], [6.098, 3.087, 10.861], [5.775, 4.204, 5.526], [0.482, 7.724, 6.17], [7.397, 4.171, 7.536], [2.694, 3.75, 9.97], [6.398, 0.227, 11.167], [7.78, 5.166, 16.528], [6.743, 3.541, 12.239], [7.151, 4.893, 6.09], [1.87, 5.605, 8.405], [2.647, 4.184, 8.415], [4.549, 8.046, 6.428], [10.038, 4.964, 7.401], [7.099, 2.661, 9.627], [5.262, 4.375, 10.191], [5.907, 5.843, 9.845], [0.224, 9.252, 5.625], [8.036, 7.918, 9.908], [6.677, 8.81, 7.54], [5.442, 1.558, 11.131], [1.114, 0.074, 6.078], [10.056, 5.0, 5.77], [2.691, 8.866, 8.331], [0.391, 0.531, 7.446], [1.163, 4.092, 12.094], [2.404, 3.113, 11.414], [0.072, 7.45, 7.745], [1.223, 1.496, 5.297], [10.06, 6.007, 9.884], [1.559, 9.779, 10.386], [8.544, 4.627, 5.266], [2.567, 8.621, 9.912], [0.797, 4.043, 5.29], [1.663, 1.707, 11.204], [3.434, 2.932, 5.581], [6.668, 10.17, 9.671], [5.918, 7.465, 7.059], [4.088, 4.281, 7.68], [10.306, 6.548, 5.288], [6.694, 3.938, 16.323], [8.363, 1.619, 7.631], [0.286, 5.98, 8.426], [7.497, 5.489, 10.05], [2.669, 10.062, 6.131], [8.59, 6.544, 10.527], [9.507, 0.617, 8.254], [7.537, 9.067, 8.886], [5.611, 6.534, 8.351], [2.092, 7.518, 6.118], [8.942, 9.605, 8.358], [4.738, 3.371, 6.484], [8.898, 2.034, 15.388], [9.678, 1.132, 9.801], [7.131, 2.637, 8.021], [1.788, 3.089, 7.543], [9.089, 6.621, 12.059], [5.706, 2.26, 7.254], [6.842, 6.506, 6.122], [4.01, 7.796, 12.933], [4.043, 8.933, 10.467], [9.354, 1.058, 11.387], [4.864, 8.247, 11.679], [5.572, 6.934, 10.996], [3.511, 3.001, 12.542], [1.008, 2.242, 14.126], [5.871, 9.493, 12.085], [2.017, 7.237, 10.507], [1.455, 0.171, 11.708], [0.145, 3.199, 13.118], [1.808, 2.898, 5.906], [3.081, 8.616, 6.765], [0.392, 6.814, 18.641], [2.129, 9.201, 23.73], [3.791, 3.25, 15.857], [5.629, 9.199, 23.726], [8.4, 8.256, 19.231], [0.308, 1.162, 19.393], [9.868, 2.934, 19.324], [3.88, 2.802, 23.292], [2.086, 5.513, 20.086], [3.913, 4.536, 19.535], [6.956, 1.334, 17.819], [2.694, 2.941, 19.626], [3.882, 4.271, 21.902], [7.382, 4.27, 21.911], [7.247, 6.643, 19.598], [2.138, 6.758, 23.675], [2.203, 0.284, 20.004], [0.379, 4.274, 21.914], [7.379, 2.797, 23.297], [9.0, 0.485, 19.971], [6.117, 9.353, 16.84], [9.129, 6.757, 23.682], [3.977, 1.413, 19.612], [0.271, 4.841, 19.13], [1.296, 4.237, 17.536], [5.73, 0.338, 20.041], [3.337, 6.836, 15.622], [2.133, 3.95, 23.722], [7.384, 1.545, 21.711], [5.458, 2.37, 16.794], [3.888, 6.799, 21.716], [0.372, 1.548, 21.716], [5.866, 8.066, 19.161], [5.632, 5.388, 22.199], [0.377, 9.52, 21.917], [7.382, 6.798, 21.72], [7.878, 5.772, 15.014], [3.878, 9.519, 21.91], [9.128, 3.948, 23.73], [9.204, 7.261, 14.234], [2.773, 4.974, 16.209], [3.881, 8.05, 23.303], [2.308, 10.348, 17.35], [0.379, 8.053, 23.31], [9.13, 5.389, 22.206], [1.273, 4.584, 15.084], [5.631, 1.505, 23.662], [7.38, 8.05, 23.306], [3.878, 1.544, 21.711], [3.936, 5.551, 17.887], [7.382, 9.517, 21.912], [5.631, 6.755, 23.676], [0.03, 3.234, 15.978], [0.378, 2.801, 23.3], [9.203, 4.517, 17.025], [5.63, 0.133, 22.193], [0.382, 6.8, 21.725], [9.128, 9.201, 23.734], [2.128, 0.137, 22.199], [5.627, 3.947, 23.723], [6.979, 9.748, 18.589], [3.947, 0.993, 17.63], [2.618, 10.109, 15.483], [5.253, 2.981, 19.009], [2.128, 1.509, 23.667], [9.128, 0.137, 22.2], [9.773, 8.316, 17.737], [2.133, 5.39, 22.2], [9.582, 2.498, 12.106], [9.126, 1.506, 23.673], [10.027, 7.493, 16.002], [8.659, 9.891, 17.279], [7.668, 0.078, 15.504], [7.846, 0.644, 11.791], [5.694, 5.365, 20.144], [0.875, 1.414, 17.426], [2.514, 8.329, 14.216], [0.689, 9.501, 18.5], [0.696, 7.445, 13.51], [8.274, 8.895, 14.281], [7.653, 2.359, 19.623], [7.567, 3.382, 14.16], [4.856, 7.58, 17.201], [9.666, 4.13, 14.001], [8.935, 5.395, 20.022], [0.813, 6.268, 11.818], [3.136, 8.62, 18.108], [10.38, 0.041, 12.127], [5.896, 1.554, 15.047], [7.147, 6.219, 17.578], [3.215, 1.617, 14.161], [1.892, 7.889, 19.711]]}, "structure_after_r2SCAN": {"cell_angstrom": [10.5, 10.5, 29.0], "elements": "O Si O Si O O Si Si O Si O Si O O O O Si O O O O Si Si O O O Si O O O O O Si O O O O Si O O O O Si O O Si Si Si O O O Si O O Si O O O O O O Si Si O O O O O Si Si Si Si O O O O O Hf O Hf O Hf O O O O Hf O O O Hf O O O Hf Hf O O O O O Hf O O O Hf O O O O O Hf Hf Hf Hf Hf Hf O O Hf O O O O Hf Hf O Hf O O Hf O Hf O O O O Hf Hf Hf O O O O Gd O O O Lu O O O Gd Gd Gd O O Lu O O O O Gd Gd", "tags": "11000111100000111010100001100110101010001001010000001100100111111111110012121112111122121221121111122122122212211212212221221212222211112212121111111111111111111111", "positions_angstrom": [[2.534, 10.524, 12.908], [6.095, 3.111, 10.843], [5.775, 4.204, 5.526], [0.482, 7.724, 6.17], [7.397, 4.171, 7.536], [2.766, 3.756, 9.935], [6.434, 0.261, 11.166], [7.888, 5.607, 16.433], [6.766, 3.612, 12.188], [7.151, 4.893, 6.09], [1.87, 5.605, 8.405], [2.647, 4.184, 8.415], [4.549, 8.046, 6.428], [10.038, 4.964, 7.401], [7.096, 2.663, 9.623], [5.268, 4.396, 10.173], [5.909, 5.867, 9.856], [0.224, 9.252, 5.625], [8.017, 7.924, 9.9], [6.677, 8.81, 7.54], [5.457, 1.58, 11.148], [1.114, 0.074, 6.078], [10.056, 5.0, 5.77], [2.691, 8.866, 8.331], [0.391, 0.531, 7.446], [1.2, 4.201, 11.985], [2.436, 3.211, 11.383], [0.072, 7.45, 7.745], [1.223, 1.496, 5.297], [10.068, 6.03, 9.897], [1.617, 9.839, 10.422], [8.544, 4.627, 5.266], [2.584, 8.656, 9.916], [0.797, 4.043, 5.29], [1.694, 1.805, 11.199], [3.434, 2.932, 5.581], [6.698, 10.196, 9.674], [5.918, 7.465, 7.059], [4.088, 4.281, 7.68], [10.306, 6.548, 5.288], [6.749, 4.418, 16.261], [8.363, 1.619, 7.631], [0.286, 5.98, 8.426], [7.501, 5.517, 10.095], [2.669, 10.062, 6.131], [8.606, 6.579, 10.536], [9.507, 0.617, 8.254], [7.537, 9.067, 8.886], [5.611, 6.534, 8.351], [2.092, 7.518, 6.118], [8.942, 9.605, 8.358], [4.738, 3.371, 6.484], [8.968, 2.459, 15.283], [9.693, 1.147, 9.798], [7.131, 2.637, 8.021], [1.788, 3.089, 7.543], [9.108, 6.779, 12.057], [5.706, 2.26, 7.254], [6.842, 6.506, 6.122], [3.988, 7.947, 12.952], [4.073, 8.959, 10.447], [9.379, 1.13, 11.386], [4.877, 8.29, 11.68], [5.543, 6.938, 11.027], [3.576, 3.182, 12.478], [1.042, 2.488, 14.106], [5.922, 9.51, 12.073], [2.017, 7.28, 10.517], [1.5, 0.279, 11.708], [0.174, 3.364, 13.037], [1.808, 2.898, 5.906], [3.081, 8.616, 6.765], [0.441, 7.413, 18.591], [2.281, 9.83, 23.606], [3.852, 3.679, 15.807], [5.782, 9.828, 23.602], [8.486, 8.851, 19.109], [0.469, 1.807, 19.309], [10.042, 3.552, 19.227], [4.032, 3.43, 23.168], [2.25, 6.12, 19.978], [4.054, 5.081, 19.431], [7.021, 1.841, 17.72], [2.797, 3.498, 19.54], [4.035, 4.9, 21.777], [7.534, 4.899, 21.786], [7.374, 7.215, 19.475], [2.29, 7.387, 23.55], [2.326, 0.847, 19.901], [0.531, 4.903, 21.789], [7.531, 3.426, 23.172], [9.194, 1.123, 19.87], [6.154, 9.865, 16.692], [9.281, 7.386, 23.557], [4.098, 1.975, 19.505], [0.438, 5.445, 19.085], [1.38, 4.842, 17.486], [5.842, 0.9, 19.936], [3.284, 7.264, 15.595], [2.285, 4.579, 23.598], [7.536, 2.174, 21.586], [5.521, 2.868, 16.698], [4.04, 7.428, 21.592], [0.524, 2.177, 21.591], [5.97, 8.595, 19.023], [5.784, 6.017, 22.074], [0.529, 10.148, 21.792], [7.535, 7.426, 21.595], [7.969, 6.184, 14.903], [4.03, 10.148, 21.785], [9.28, 4.577, 23.606], [9.278, 7.649, 14.143], [2.813, 5.394, 16.144], [4.033, 8.679, 23.178], [2.403, 10.844, 17.287], [0.531, 8.682, 23.185], [9.282, 6.018, 22.082], [1.388, 4.845, 14.986], [5.783, 2.134, 23.538], [7.532, 8.678, 23.182], [4.031, 2.173, 21.586], [4.101, 5.981, 17.746], [7.534, 10.146, 21.788], [5.783, 7.384, 23.551], [0.118, 3.579, 15.912], [0.53, 3.43, 23.176], [9.279, 4.884, 16.866], [5.783, 0.762, 22.069], [0.534, 7.429, 21.6], [9.28, 9.829, 23.61], [2.28, 0.765, 22.075], [5.779, 4.576, 23.598], [7.027, 10.287, 18.414], [4.02, 1.502, 17.549], [2.731, 10.42, 15.473], [5.345, 3.518, 18.917], [2.28, 2.138, 23.542], [9.28, 0.766, 22.076], [9.851, 8.885, 17.617], [2.285, 6.019, 22.076], [9.608, 2.588, 12.083], [9.278, 2.135, 23.549], [10.074, 7.975, 15.922], [8.686, 10.395, 17.12], [7.699, 0.5, 15.277], [7.872, 0.71, 11.796], [5.826, 5.941, 20.032], [0.984, 2.006, 17.3], [2.49, 8.646, 14.148], [0.75, 10.105, 18.368], [0.732, 7.71, 13.424], [8.319, 9.251, 14.129], [7.778, 2.966, 19.47], [7.652, 3.863, 14.064], [4.862, 8.088, 17.082], [9.778, 4.479, 13.776], [9.074, 5.99, 19.94], [0.801, 6.379, 11.852], [3.211, 9.165, 18.073], [10.429, 0.147, 12.147], [5.863, 1.974, 14.982], [7.356, 6.691, 17.505], [3.366, 1.913, 14.18], [1.923, 8.525, 19.705]]}, "run_times": ["melt and quench of 2 cells with the learned potential PET-MAD, 64 runs (164 atoms): 1,991 to 5,593 s each on 4 vCPUs (AMD EPYC, Intel Xeon).", "r²SCAN relaxation in VASP, 128 runs (164 atoms): 2,190 to 6,919 s each on 16 vCPUs (AMD EPYC, Intel Xeon).", "a step, with no result as it stopped with an error, 8 runs: 3,705 to 4,633 s each on 16 vCPUs (AMD EPYC, Intel Xeon)."]}